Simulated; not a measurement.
{"formula": "Na2MnN2", "space_group": "Ibam", "property": "magnetocrystalline anisotropy and orbital moments", "method": {"name": "r²SCAN with spin–orbit coupling, in the projected form, by second variation", "program": "dft", "known_error": "Our tests hardly cover such a crystal, and so don't give its error. r²SCAN has no unique form for spins that can tilt. On 60 random magnets with small cells, in the DFT code but with older PAW data and coarser k-meshes, the spin–orbit part in its multicollinear form, which we trust less, differed from the projected form's by a median of 21%, and had the other sign for 6. In the projected form, second variation came within 10% of self-consistent runs for 56 of the 58 of those that had both."}, "notes": ["The anisotropy is for 0 K, and includes the dipolar energy. We haven't tested the orbital moments against measurements.", "The remaining notes are on the crystal's structure and ground state.", "r²SCAN can choose the wrong magnetic order, or give one to a crystal that really has none."], "caution": "The crystal's structure or ground state is in some doubt; see the notes after the results.", "structure": {"cell": {"a": 5.477, "b": 9.533, "c": 4.973}, "sites": [["Na", "8j", 0.1201, 0.3431, 0], ["Mn", "4a", 0, 0, 0.25], ["N", "8j", 0.1819, 0.096, 0]], "relaxed_in": "r²SCAN", "starting_structure": "a calculated one from the Alexandria database"}, "values": {"anisotropy_constant_MJ_per_m3": 0.029, "anisotropy_energy_meV_per_magnetic_atom": 0.012, "hard_axis": "c", "direction_is_clear_of_the_known_error": false, "orbital_moments_μB": {"spins along [1 0.01 0]": {"Mn": -0.019}, "spins along [−0.02 1 0]": {"Mn": -0.016}}}, "ground_state": {"method": "r²SCAN", "program": "dft", "energy_above_hull_meV_per_atom": 0, "magnetic_order": "antiferromagnetic"}, "notes_on_the_results": {"notes": ["In the calculated order, spins are opposed in all of the Mn–Mn pairs at 2.49 Å. The real crystal's pattern can be another.", "These values may be far off, even in sign, since it is an insulator whose Mn has 3 of one spin's d orbitals, and none of the other's, over 80% full, but doesn't lie in an octahedron of anions.", "Spin–orbit coupling is added to the collinear state by second variation. In r²SCAN the spin moments within atomic spheres are Mn ±1.71 μB. Without spin–orbit coupling, and on a rough k-mesh, the gap is about 0.7 eV.", "The easiest direction comes out as [1 0.01 0]. Spins along [−0.02 1 0] cost 0.012 meV per magnetic atom more, and along c, the hardest, 0.460. The barrier between the first two is K = 0.029 MJ/m³. K is less than semilocal functionals usually miss by in an insulator, so which direction is easier isn't settled. The order has less symmetry than the crystal, and this is for the domain whose spins are reversed by the shortest step along [1 −1 1] and kept by that along [111].", "In meV per magnetic atom, the energy along [−0.02 1 0] less that along [1 0.01 0] is made of +0.0123 from spin–orbit coupling in second variation and −0.0005 from the dipolar fields between the atoms (without a sample's shape). Half the change in each element's spin–orbit energy is Na +0.0000, Mn +0.0122, N −0.0001. That splits what two elements cause together equally between them, and would add up to the first part if second order were exact.", "Orbital moments are means over a site's atoms, projected on orthogonalised (Löwdin) atomic orbitals, in second variation, and positive where parallel to the atom's spin.", "The dipolar part is summed over the spin density of the run without spin–orbit coupling. It leaves out each atom's field on itself, taking an atom to be all the points that lie nearest to it. With touching spheres as the atoms, it would be −0.0025 meV per magnetic atom, in place of −0.0005.", "In its projected form, r²SCAN sees the spin density only along the direction that is being tested, so a tilt of the spins away from that direction has no exchange field.", "The finest k-mesh has 648 points, with a smearing of 0.05 eV. The directions are compared by their free energies at that smearing. The PAW data and the cutoff, of 561 eV, are the defaults of the DFT code.", "The remaining notes are on the crystal's structure and ground state.", "Without a U, the gap in r²SCAN of a compound with moments on an open d shell can be several times too narrow."]}, "run_times": {"this_property": ["r²SCAN single point (20 atoms, 81 k-points, spin-polarised): 42 s on 4 vCPUs (Intel Xeon).", "NumPy and SciPy, dipolar sum over the spin density: 19 s on 4 vCPUs (Intel Xeon).", "r²SCAN single point with force-theorem magnetic anisotropy, continued from the converged state (20 atoms, 81 k-points, 648-point k-mesh for the non-self-consistent bands, spin-polarised): 9.7 min on 4 vCPUs (Intel Xeon).", "Together these used 43 vCPU-minutes."]}}